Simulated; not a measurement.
{"formula": "Sc4Se5S", "space_group": "C2/m", "property": "phonon spectrum", "method": {"name": "harmonic phonons by finite displacements in r²SCAN", "program": "The DFT code for the forces and phonopy 4.13 for the interpolation, with our own scripts for the force constants and sums", "known_error": "In our tests on crystals that r²SCAN makes metals without moments, the entropy at 298 K was typically 2% from the measured one and at worst 13% too low (13 crystals), the highest optical frequency at Γ, without any longitudinal shift, typically 4% and at worst 14% (14), and the zone's boundary wasn't tested."}, "notes": ["The force constants are from frozen waves at 6 distinct wavevectors, on a superlattice that is at least 7 Å across. The softest waves were calculated again with more k-points.", "The electrons are smeared by 0.15 eV, which weakens any anomaly that comes from the Fermi surface.", "On a superlattice under 10 Å across the displacements may be off by 5% or more, since it has few of the long waves on which they rest.", "The sums over the modes are given whether or not the crystal survives to each temperature, and leave out anharmonicity, thermal expansion and the electrons' part.", "The k-points can move a metal's low modes far: in our tests a denser mesh raised one by half in one metal, and made a large imaginary one real in another.", "An instability that the Fermi surface causes between the calculated wavevectors could be missed, as could a weak one to a uniform strain.", "The Debye temperature is that of a Debye spectrum with the same mean frequency, and can lie far from the usual one, which rests on the sound waves.", "The dispersion's lines are in the reciprocal axes of the conventional cell, and run from Γ up to the wave that doubles the primitive cell. A point with * is interpolated, which is least sure for the lowest branches, and can make a real mode imaginary. On a superlattice under 10 Å across, a low mode with * can be off by half or more, as one was in our test of HfVGe.", "Wavevectors q are in the reciprocal axes of the conventional cell."], "caution": "Some of these results are doubtful; see the notes after them.", "structure": {"cell": {"a": 16.613, "b": 3.817, "c": 7.738, "beta": 104.06}, "sites": [["Sc", "4i", 0.1722, 0, 0.601], ["Sc", "4i", 0.4968, 0, 0.2436], ["Se", "2a", 0, 0, 0], ["Se", "4i", 0.3368, 0, 0.6539], ["Se", "4i", 0.3376, 0, 0.171], ["S", "2c", 0, 0, 0.5]], "relaxed_in": "r²SCAN", "starting_structure": "a calculated one from the Alexandria database"}, "values": {"has_imaginary_modes": false, "highest_frequency_cm-1": 324, "optical_frequencies_at_gamma_cm-1": [73, 75, 79, 79, 83, 98, 122, 128, 131, 134, 162, 165, 174, 176, 178, 189, 194, 203, 205, 207, 222, 224, 230, 263, 271, 285, 318], "frequencies_at_zone_boundary_cm-1": {"q = (1, 0, 1/2)": [30, 58, 65, 68, 75, 85, 92, 93, 113, 121, 127, 130, 143, 150, 158, 166, 178, 179, 190, 192, 201, 206, 206, 223, 225, 256, 293, 295, 317, 317], "q = (0, 0, 1/2)": [42, 42, 53, 57, 69, 83, 83, 93, 120, 120, 128, 131, 134, 160, 164, 176, 178, 188, 190, 200, 206, 206, 207, 220, 227, 244, 270, 274, 313, 313], "q = (1, 0, 0)": [42, 45, 53, 58, 67, 83, 86, 94, 100, 123, 126, 127, 134, 148, 160, 166, 176, 178, 185, 190, 205, 206, 219, 224, 235, 244, 286, 296, 304, 318], "q = (1/2, 1/2, 1/2)": [67, 86, 90, 92, 104, 114, 119, 125, 134, 135, 139, 140, 145, 156, 157, 162, 181, 192, 205, 206, 215, 217, 219, 223, 229, 238, 240, 255, 288, 305], "q = (1/2, 1/2, 0)": [70, 82, 90, 92, 104, 115, 122, 128, 129, 130, 135, 136, 143, 151, 156, 163, 179, 189, 192, 205, 208, 216, 218, 219, 224, 240, 252, 275, 292, 314]}, "dispersion_cm-1": {"(ζ, 0, 0)": {"ζ = 0": [0, 0, 0, 73, 75, 79, 79, 83, 98, 122, 128, 131, 134, 162, 165, 174, 176, 178, 189, 194, 203, 205, 207, 222, 224, 230, 263, 271, 285, 318], "ζ = 1/2*": [24, 27, 48, 66, 69, 79, 83, 85, 103, 122, 127, 129, 134, 157, 163, 166, 176, 178, 189, 191, 205, 207, 218, 221, 231, 234, 272, 287, 296, 316], "ζ = 1": [42, 45, 53, 58, 67, 83, 86, 94, 100, 123, 126, 127, 134, 148, 160, 166, 176, 178, 185, 190, 205, 206, 219, 224, 235, 244, 286, 296, 304, 318]}, "(0, ζ, 0)": {"ζ = 0": [0, 0, 0, 73, 75, 79, 79, 83, 98, 122, 128, 131, 134, 162, 165, 174, 176, 178, 189, 194, 203, 205, 207, 222, 224, 230, 263, 271, 285, 318], "ζ = 1/2*": [70, 83, 84, 98, 103, 116, 121, 128, 130, 130, 135, 136, 143, 149, 156, 163, 179, 190, 197, 202, 207, 214, 217, 218, 229, 238, 251, 274, 295, 313], "ζ = 1": [42, 45, 53, 58, 67, 83, 86, 94, 100, 123, 126, 127, 134, 148, 160, 166, 176, 178, 185, 190, 205, 206, 219, 224, 235, 244, 286, 296, 304, 318]}, "(0, 0, ζ)": {"ζ = 0": [0, 0, 0, 73, 75, 79, 79, 83, 98, 122, 128, 131, 134, 162, 165, 174, 176, 178, 189, 194, 203, 205, 207, 222, 224, 230, 263, 271, 285, 318], "ζ = 1/4*": [27, 28, 44, 62, 74, 82, 83, 90, 105, 121, 128, 132, 133, 160, 164, 174, 177, 190, 192, 199, 205, 207, 211, 217, 225, 229, 255, 278, 303, 316], "ζ = 1/2": [42, 42, 53, 57, 69, 83, 83, 93, 120, 120, 128, 131, 134, 160, 164, 176, 178, 188, 190, 200, 206, 206, 207, 220, 227, 244, 270, 274, 313, 313]}}, "density_of_states": {"bin_width_cm-1": 20, "percent_of_modes": [0, 1, 3, 7, 10, 7, 14, 10, 6, 8, 13, 10, 4, 4, 4, 3, 0]}, "mean_frequency_cm-1": 168, "mean_frequency_by_element_cm-1": {"Sc": 194, "Se": 139, "S": 212}, "debye_temperature_of_the_mean_frequency_K": 323, "widest_gap_cm-1": 0, "zero_point_energy_meV_per_atom": 31.3, "vibrational_free_energy_meV_per_atom": {"50 K": 31, "100 K": 27, "200 K": 8, "298 K": -21, "600 K": -155, "1000 K": -391}, "vibrational_entropy_J_per_K_mol_atoms": {"50 K": 3.2, "100 K": 11.0, "200 K": 24.3, "298 K": 33.4, "600 K": 50.2, "1000 K": 62.8}, "isochoric_heat_capacity_J_per_K_mol_atoms": {"50 K": 6.9, "100 K": 15.7, "200 K": 21.8, "298 K": 23.4, "600 K": 24.6, "1000 K": 24.8}, "isochoric_specific_heat_at_298_K_J_per_g_K": 0.386, "mean_on_site_force_constant_N_per_m": {"Sc": 113, "Se": 105, "S": 88}, "rms_displacement_along_one_axis_at_298_K_Å": {"Sc": 0.095, "Se": 0.096, "S": 0.087}, "rms_displacement_along_one_axis_at_0_K_Å": {"Sc": 0.049, "Se": 0.043, "S": 0.052}, "rms_displacement_by_axis_at_298_K_Å": {"Sc": {"a": 0.093, "b": 0.089, "c": 0.1}, "Se": {"a": 0.101, "b": 0.09, "c": 0.094}, "S": {"a": 0.087, "b": 0.085, "c": 0.089}}}, "ground_state": {"method": "r²SCAN", "program": "dft", "energy_above_hull_meV_per_atom": 91, "magnetic_order": "none"}, "notes_on_the_results": {"notes": ["The zone's boundary is listed only where a wave doubles the cell. The softest mode there has 84% of its kinetic energy on Se and 16% on Sc. Se moves furthest.", "The spectrum has no gap wider than 6 cm⁻¹.", "It's calculated as a metal, without LO–TO splitting, so if the real crystal has a gap, the top of each band of modes may be too low.", "The remaining notes are on the crystal's structure and ground state.", "The ground state's bands, in r²SCAN, touch or overlap only slightly, and that functional can close a real gap."]}, "run_times": {"this_property": ["r²SCAN single point, 101 runs: from 14 s (10 atoms, 288 k-points) to 4.5 min (20 atoms, 384 k-points) on 16 vCPUs (AMD EPYC), summing to 1.9 h.", "phonopy, phonon spectrum and thermal properties from given force constants (10 atoms): 2 s on 4 vCPUs (Intel Xeon).", "phonopy, phonon density of states from given force constants (10 atoms): 2 s on 4 vCPUs (Intel Xeon).", "phonopy, phonon dispersion from given force constants (10 atoms): 1 s on 4 vCPUs (Intel Xeon).", "Together these used 30 vCPU-hours."]}}